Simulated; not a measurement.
{"formula": "CsLiPuCl5", "space_group": "C2/c", "property": "magnetic ground state among collinear orders", "method": {"name": "r²SCAN+U (U = 1 eV on Pu)", "program": "dft", "known_error": "Our tests don't give its error for the magnetic order of a compound of Np or Pu, and it can choose the wrong order, or give one to a crystal that really has none."}, "notes": ["The moments are spins alone, and a site's is that within a sphere whose radius is about 0.4 of its atom's shortest bond.", "The values with spin–orbit coupling rest on a further run, with no atom moved and the spins started along c. All the others leave it out. A small change in an actinide's spin doesn't show that the coupling matters little.", "The moments on plutonium are the spins alone, without the orbital moment, which opposes the spin and is usually as large or larger. The real moments on plutonium, and their order, may be quite different, or they may vanish. With five 5f electrons plutonium's real moment is about 1 μB at most, and with six it is zero, so a larger spin here doesn't mean a larger real moment.", "With spin–orbit coupling a gap in r²SCAN+U is usually too narrow, so it needn't be nearer the real one than the gap without."], "caution": "Some of these results are doubtful; see the notes after them.", "values": {"magnetic_order": "ferromagnetic", "kind_of_order_is_decided_in_this_method": false, "net_moment_μB_per_formula_unit": 5.0, "magnetisation_T": 0.22, "site_moments_μB": {"Pu": 4.72}, "with_spin_orbit": {"sizes_of_spin_moments_μB": {"Pu": 4.57}, "net_spin_moment_μB_per_formula_unit": 4.86}, "without_it_on_the_same_k_points": {"sizes_of_spin_moments_μB": {"Pu": 4.72}, "net_spin_moment_μB_per_formula_unit": 5.0}, "list_of_orders": [{"order": "parallel spins", "energy_meV_per_magnetic_atom": 0}, {"order": "spins opposed in none of the Pu–Pu pairs at 5.15 Å and half at 7.71 Å", "energy_meV_per_magnetic_atom": 0.1}, {"order": "spins opposed in none of the Pu–Pu pairs at 5.15 Å and all at 7.71 Å", "energy_meV_per_magnetic_atom": 0.1}, {"order": "spins opposed in half of the Pu–Pu pairs at 5.15 Å and none at 7.71 Å", "energy_meV_per_magnetic_atom": 1.2}, {"order": "spins opposed in all of the Pu–Pu pairs at 5.15 Å and none at 7.71 Å", "energy_meV_per_magnetic_atom": 2.3}]}, "structure": {"cell": {"a": 9.155, "b": 12.411, "c": 10.304, "beta": 112.5}, "sites": [["Cs", "4e", 0, 0.347, 0.25], ["Li", "4e", 0, 0.6935, 0.25], ["Pu", "4a", 0, 0, 0], ["Cl", "4e", 0, 0.075, 0.25], ["Cl", "8f", 0.0973, 0.201, 0.6044], ["Cl", "8f", 0.1981, 0.4245, 0.9159]], "relaxed_in": "r²SCAN+U (U = 1 eV on Pu)", "starting_structure": "a calculated one from the Alexandria database"}, "ground_state": {"method": "r²SCAN+U", "program": "dft", "energy_above_hull_meV_per_atom": 28}, "notes_on_the_results": {"notes": ["By their coarse meshes of k-points, the list's energies can be several meV off.", "The magnetic order is undecided, since the lowest states are too close to rank with confidence. One of them has opposed spins and no net moment, and the values are for another. The pairs that Cl bridges at over 140° are Pu–Cl–Pu at 5.15 Å (140°).", "This is the lowest state found from seven collinear starts. The list's distances and energies, per Pu, are from rougher runs with fewer k-points, on the structure relaxed from parallel spins. With the full k-points, and relaxed only where that promised a gain, the best other state lies within 0.1 meV per Pu of it. In the rougher runs, an opposed order at +2.3 meV per Pu has a gap in r²SCAN+U that is 0.12 eV wider than parallel spins'. The list leaves out further states, from +1.2 up.", "The electrons with a U may settle in several states, and this is the lowest that a search found in this cell."]}}